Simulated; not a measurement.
{"material": "amorphous Y₀.₆Ti₀.₄O₁.₇ on 4H-SiC", "family": "amorphous insulators on GaN and silicon carbide", "design": {"channel": "4H-SiC", "host": "Y", "guest": "Ti", "share": 0.4, "nitrogen": 0}, "what": "one periodic stack of amorphous Y₀.₆Ti₀.₄O₁.₇ and 4H-SiC(0001), with two interfaces", "formula": "Ti13Y20C120H24O68Si120", "method": "Quenched from the melt with the learned potential PET-MAD, and partly relaxed in r²SCAN with the channel's inner planes held. The barriers use this stack's line-up, HSE06 edges for the channel, and dielectric-dependent PBE0 edges for the vibrating glass. The channel is two mirrored halves, whose backs are capped with hydrogen and face each other across a gap.", "check_against_measurements": {"summary": "Barriers for holes were compared with 18 photoemission values from three groups, mostly of simple oxides on GaN. A change of insulator within one group's values was 0.63 eV off, against 1.03 eV for predicting no change, but among the metal oxides alone it was hardly better than predicting no change. Barriers for electrons failed the same check (1.6 eV off, no better than no change), and oxynitrides, the interface's own dipole and the other properties are unchecked.", "properties": {"barrier for holes": {"bar": "missed, with an error in a change of 0.63 eV, where 0.5 was allowed and predicting no change gives 1.03", "least_change_taken_as_resolved": "0.65 eV"}}, "failed": {"barrier for electrons": "an error in a change of 1.63 eV, against a bar of 0.50 and 1.60 for predicting no change"}}, "known_limit": "Against 12 measured cases on GaN and SiC, ten of this method's conduction edges were within about 0.8 eV, as often high as low. MgO's was about 3 eV too low, and that of an oxide of Al and Ti 1.5 eV too high. So a change in the barrier for electrons between insulators was no better than predicting none.", "caveats": ["By our own rule, a cell is partly crystallised if its cations' strongest Bragg peak is over half a perfect crystal's. Glassy ones have 0.15 to 0.4 of it, and some lie between.", "The hybrid's gaps of these glasses can miss those of real films by about 2 eV either way. Silica's is 9.9 eV against a measured 8.9 (Afanas'ev and Stesmans, 2000), and MgO's barriers on GaN are 2.3 eV for holes and 0.1 for electrons, against a measured 1.2 and 2.8 (Supardan and colleagues, 2019)."], "quench_ps": 13.8, "partly_crystallised": false, "strongest_bragg_peak_of_the_cations": 0.294, "barriers_ev": {"electrons": -0.122, "holes": 2.457}, "r2scan_gap_at_one_k_point_ev": 1.97, "largest_force_left_ev_angstrom": 0.08, "structure_from_learned_potential": {"lattice_angstrom": [[9.228, 5.328, 0.0], [-9.228, 5.328, 0.0], [0.0, 0.0, 44.375]], "sites_fractional": [["Si", 0.006, 0.5027, 0.618], ["Si", 0.1665, 0.8351, 0.6168], ["Si", 0.0041, 0.0028, 0.6185], ["Si", 0.1694, 0.3362, 0.6196], ["Si", 0.338, 0.6746, 0.6183], ["Si", 0.3314, 0.1642, 0.6167], ["Si", 0.5023, 0.5026, 0.6192], ["Si", 0.6704, 0.8352, 0.6185], ["Si", 0.5019, 0.0016, 0.6166], ["Si", 0.6673, 0.3364, 0.6164], ["Si", 0.8367, 0.6669, 0.6183], ["Si", 0.8348, 0.1738, 0.6172], ["C", 0.1698, 0.6702, 0.6036], ["C", 0.3341, 0.0002, 0.6027], ["C", 0.1675, 0.1689, 0.6037], ["C", 0.3361, 0.5044, 0.6049], ["C", 0.5048, 0.836, 0.6033], ["C", 0.4984, 0.3344, 0.6037], ["C", 0.6686, 0.6676, 0.6041], ["C", 0.8365, 0.0039, 0.6047], ["C", 0.6671, 0.1692, 0.6028], ["C", 0.8373, 0.5013, 0.6034], ["C", 0.0005, 0.8357, 0.6034], ["C", 0.0038, 0.336, 0.6034], ["Si", 0.1671, 0.667, 0.561], ["Si", 0.3333, 0.9999, 0.5605], ["Si", 0.1664, 0.1671, 0.5611], ["Si", 0.3339, 0.5008, 0.5617], ["Si", 0.5008, 0.8333, 0.5609], ["Si", 0.4994, 0.3338, 0.561], ["Si", 0.6666, 0.6666, 0.5614], ["Si", 0.834, 0.0005, 0.5614], ["Si", 0.6668, 0.1671, 0.5606], ["Si", 0.8343, 0.5003, 0.561], ["Si", 0.9998, 0.8338, 0.5609], ["Si", 0.0009, 0.3338, 0.5611], ["C", 0.1667, 0.5, 0.5468], ["C", 0.3333, 0.8333, 0.5468], ["C", 0.1667, 1.0, 0.5468], ["C", 0.3333, 0.3333, 0.5468], ["C", 0.5, 0.6667, 0.5468], ["C", 0.5, 0.1667, 0.5468], ["C", 0.6667, 0.5, 0.5468], ["C", 0.8333, 0.8333, 0.5468], ["C", 0.6667, 1.0, 0.5468], ["C", 0.8333, 0.3333, 0.5468], ["C", 0.0, 0.6667, 0.5468], ["C", 0.0, 0.1667, 0.5468], ["Si", 0.1667, 0.5, 0.5041], ["Si", 0.3333, 0.8333, 0.5041], ["Si", 0.1667, 1.0, 0.5041], ["Si", 0.3333, 0.3333, 0.5041], ["Si", 0.5, 0.6667, 0.5041], ["Si", 0.5, 0.1667, 0.5041], ["Si", 0.6667, 0.5, 0.5041], ["Si", 0.8333, 0.8333, 0.5041], ["Si", 0.6667, 1.0, 0.5041], ["Si", 0.8333, 0.3333, 0.5041], ["Si", 0.0, 0.6667, 0.5041], ["Si", 0.0, 0.1667, 0.5041], ["C", 0.1667, 0.6667, 0.4899], ["C", 0.3333, 0.0, 0.4899], ["C", 0.1667, 0.1667, 0.4899], ["C", 0.3333, 0.5, 0.4899], ["C", 0.5, 0.8333, 0.4899], ["C", 0.5, 0.3333, 0.4899], ["C", 0.6667, 0.6667, 0.4899], ["C", 0.8333, 0.0, 0.4899], ["C", 0.6667, 0.1667, 0.4899], ["C", 0.8333, 0.5, 0.4899], ["C", 0.0, 0.8333, 0.4899], ["C", 0.0, 0.3333, 0.4899], ["Si", 0.1667, 0.6667, 0.4473], ["Si", 0.3333, 0.0, 0.4473], ["Si", 0.1667, 0.1667, 0.4473], ["Si", 0.3333, 0.5, 0.4473], ["Si", 0.5, 0.8333, 0.4473], ["Si", 0.5, 0.3333, 0.4473], ["Si", 0.6667, 0.6667, 0.4473], ["Si", 0.8333, 0.0, 0.4473], ["Si", 0.6667, 0.1667, 0.4473], ["Si", 0.8333, 0.5, 0.4473], ["Si", 0.0, 0.8333, 0.4473], ["Si", 0.0, 0.3333, 0.4473], ["C", 1.0, 0.5, 0.4333], ["C", 0.1667, 0.8333, 0.4333], ["C", 0.0, 0.0, 0.4333], ["C", 0.1667, 0.3333, 0.4333], ["C", 0.3333, 0.6667, 0.4333], ["C", 0.3333, 0.1667, 0.4333], ["C", 0.5, 0.5, 0.4333], ["C", 0.6667, 0.8333, 0.4333], ["C", 0.5, 1.0, 0.4333], ["C", 0.6667, 0.3333, 0.4333], ["C", 0.8333, 0.6667, 0.4333], ["C", 0.8333, 0.1667, 0.4333], ["Si", 1.0, 0.5, 0.3906], ["Si", 0.1667, 0.8333, 0.3906], ["Si", 0.0, 0.0, 0.3906], ["Si", 0.1667, 0.3333, 0.3906], ["Si", 0.3333, 0.6667, 0.3906], ["Si", 0.3333, 0.1667, 0.3906], ["Si", 0.5, 0.5, 0.3906], ["Si", 0.6667, 0.8333, 0.3906], ["Si", 0.5, 1.0, 0.3906], ["Si", 0.6667, 0.3333, 0.3906], ["Si", 0.8333, 0.6667, 0.3906], ["Si", 0.8333, 0.1667, 0.3906], ["C", 0.1667, 0.6667, 0.3764], ["C", 0.3333, 0.0, 0.3764], ["C", 0.1667, 0.1667, 0.3764], ["C", 0.3333, 0.5, 0.3764], ["C", 0.5, 0.8333, 0.3764], ["C", 0.5, 0.3333, 0.3764], ["C", 0.6667, 0.6667, 0.3764], ["C", 0.8333, 0.0, 0.3764], ["C", 0.6667, 0.1667, 0.3764], ["C", 0.8333, 0.5, 0.3764], ["C", 0.0, 0.8333, 0.3764], ["C", 0.0, 0.3333, 0.3764], ["H", 0.1667, 0.6667, 0.3523], ["H", 0.3333, 0.0, 0.3523], ["H", 0.1667, 0.1667, 0.3523], ["H", 0.3333, 0.5, 0.3523], ["H", 0.5, 0.8333, 0.3523], ["H", 0.5, 0.3333, 0.3523], ["H", 0.6667, 0.6667, 0.3523], ["H", 0.8333, 0.0, 0.3523], ["H", 0.6667, 0.1667, 0.3523], ["H", 0.8333, 0.5, 0.3523], ["H", 0.0, 0.8333, 0.3523], ["H", 0.0, 0.3333, 0.3523], ["Si", 0.9968, 0.4982, 0.0012], ["Si", 0.1615, 0.8292, 0.9989], ["Si", 0.0009, 0.0025, 0.9994], ["Si", 0.1688, 0.3351, 0.001], ["Si", 0.3296, 0.6666, 0.0021], ["Si", 0.3308, 0.1639, 0.9981], ["Si", 0.4988, 0.5043, 0.9996], ["Si", 0.6655, 0.8328, 0.9986], ["Si", 0.4961, 0.0004, 0.9989], ["Si", 0.6618, 0.3347, 0.0004], ["Si", 0.8337, 0.6645, 0.9997], ["Si", 0.8322, 0.1682, 0.9991], ["C", 0.1629, 0.6656, 0.0147], ["C", 0.3294, 0.9978, 0.0132], ["C", 0.1672, 0.167, 0.0139], ["C", 0.3332, 0.5018, 0.0151], ["C", 0.5003, 0.8348, 0.0135], ["C", 0.4945, 0.3339, 0.0135], ["C", 0.6677, 0.6681, 0.0133], ["C", 0.8311, 0.0002, 0.0128], ["C", 0.6645, 0.1665, 0.0135], ["C", 0.8312, 0.4994, 0.0147], ["C", 0.998, 0.8331, 0.0137], ["C", 0.9993, 0.3323, 0.0141], ["Si", 0.1659, 0.6667, 0.057], ["Si", 0.3326, 0.9998, 0.0561], ["Si", 0.1671, 0.1665, 0.0565], ["Si", 0.3335, 0.5001, 0.0572], ["Si", 0.5007, 0.8342, 0.0565], ["Si", 0.4985, 0.3332, 0.0563], ["Si", 0.6671, 0.6671, 0.0564], ["Si", 0.8326, 0.9998, 0.0561], ["Si", 0.6662, 0.1664, 0.0563], ["Si", 0.8329, 0.5001, 0.0569], ["Si", 0.9998, 0.8334, 0.0564], ["Si", 0.9996, 0.3328, 0.0568], ["C", 0.1667, 0.5, 0.0708], ["C", 0.3333, 0.8333, 0.0708], ["C", 0.1667, 1.0, 0.0708], ["C", 0.3333, 0.3333, 0.0708], ["C", 0.5, 0.6667, 0.0708], ["C", 0.5, 0.1667, 0.0708], ["C", 0.6667, 0.5, 0.0708], ["C", 0.8333, 0.8333, 0.0708], ["C", 0.6667, 1.0, 0.0708], ["C", 0.8333, 0.3333, 0.0708], ["C", 0.0, 0.6667, 0.0708], ["C", 0.0, 0.1667, 0.0708], ["Si", 0.1667, 0.5, 0.1135], ["Si", 0.3333, 0.8333, 0.1135], ["Si", 0.1667, 1.0, 0.1135], ["Si", 0.3333, 0.3333, 0.1135], ["Si", 0.5, 0.6667, 0.1135], ["Si", 0.5, 0.1667, 0.1135], ["Si", 0.6667, 0.5, 0.1135], ["Si", 0.8333, 0.8333, 0.1135], ["Si", 0.6667, 1.0, 0.1135], ["Si", 0.8333, 0.3333, 0.1135], ["Si", 0.0, 0.6667, 0.1135], ["Si", 0.0, 0.1667, 0.1135], ["C", 0.1667, 0.6667, 0.1277], ["C", 0.3333, 0.0, 0.1277], ["C", 0.1667, 0.1667, 0.1277], ["C", 0.3333, 0.5, 0.1277], ["C", 0.5, 0.8333, 0.1277], ["C", 0.5, 0.3333, 0.1277], ["C", 0.6667, 0.6667, 0.1277], ["C", 0.8333, 0.0, 0.1277], ["C", 0.6667, 0.1667, 0.1277], ["C", 0.8333, 0.5, 0.1277], ["C", 0.0, 0.8333, 0.1277], ["C", 0.0, 0.3333, 0.1277], ["Si", 0.1667, 0.6667, 0.1702], ["Si", 0.3333, 0.0, 0.1702], ["Si", 0.1667, 0.1667, 0.1702], ["Si", 0.3333, 0.5, 0.1702], ["Si", 0.5, 0.8333, 0.1702], ["Si", 0.5, 0.3333, 0.1702], ["Si", 0.6667, 0.6667, 0.1702], ["Si", 0.8333, 0.0, 0.1702], ["Si", 0.6667, 0.1667, 0.1702], ["Si", 0.8333, 0.5, 0.1702], ["Si", 0.0, 0.8333, 0.1702], ["Si", 0.0, 0.3333, 0.1702], ["C", 1.0, 0.5, 0.1843], ["C", 0.1667, 0.8333, 0.1843], ["C", 0.0, 0.0, 0.1843], ["C", 0.1667, 0.3333, 0.1843], ["C", 0.3333, 0.6667, 0.1843], ["C", 0.3333, 0.1667, 0.1843], ["C", 0.5, 0.5, 0.1843], ["C", 0.6667, 0.8333, 0.1843], ["C", 0.5, 1.0, 0.1843], ["C", 0.6667, 0.3333, 0.1843], ["C", 0.8333, 0.6667, 0.1843], ["C", 0.8333, 0.1667, 0.1843], ["Si", 1.0, 0.5, 0.227], ["Si", 0.1667, 0.8333, 0.227], ["Si", 0.0, 0.0, 0.227], ["Si", 0.1667, 0.3333, 0.227], ["Si", 0.3333, 0.6667, 0.227], ["Si", 0.3333, 0.1667, 0.227], ["Si", 0.5, 0.5, 0.227], ["Si", 0.6667, 0.8333, 0.227], ["Si", 0.5, 1.0, 0.227], ["Si", 0.6667, 0.3333, 0.227], ["Si", 0.8333, 0.6667, 0.227], ["Si", 0.8333, 0.1667, 0.227], ["C", 0.1667, 0.6667, 0.2412], ["C", 0.3333, 0.0, 0.2412], ["C", 0.1667, 0.1667, 0.2412], ["C", 0.3333, 0.5, 0.2412], ["C", 0.5, 0.8333, 0.2412], ["C", 0.5, 0.3333, 0.2412], ["C", 0.6667, 0.6667, 0.2412], ["C", 0.8333, 0.0, 0.2412], ["C", 0.6667, 0.1667, 0.2412], ["C", 0.8333, 0.5, 0.2412], ["C", 0.0, 0.8333, 0.2412], ["C", 0.0, 0.3333, 0.2412], ["H", 0.1667, 0.6667, 0.2653], ["H", 0.3333, 0.0, 0.2653], ["H", 0.1667, 0.1667, 0.2653], ["H", 0.3333, 0.5, 0.2653], ["H", 0.5, 0.8333, 0.2653], ["H", 0.5, 0.3333, 0.2653], ["H", 0.6667, 0.6667, 0.2653], ["H", 0.8333, 0.0, 0.2653], ["H", 0.6667, 0.1667, 0.2653], ["H", 0.8333, 0.5, 0.2653], ["H", 0.0, 0.8333, 0.2653], ["H", 0.0, 0.3333, 0.2653], ["Y", 0.6962, 0.6693, 0.6863], ["O", 0.6851, 0.9873, 0.7683], ["Y", 0.8735, 0.9588, 0.7666], ["O", 0.4416, 0.8166, 0.9119], ["O", 0.0878, 0.5547, 0.9097], ["O", 0.1582, 0.3668, 0.731], ["Ti", 0.2612, 0.6383, 0.8894], ["O", 0.3298, 0.6711, 0.9651], ["O", 0.8395, 0.6635, 0.6545], ["O", 0.1543, 0.0057, 0.8917], ["Y", 0.8374, 0.0274, 0.684], ["Y", 0.7297, 0.1655, 0.8019], ["O", 0.7844, 0.2908, 0.7609], ["O", 0.8363, 0.1795, 0.9617], ["Ti", 0.8232, 0.0695, 0.87], ["Ti", 0.1643, 0.9774, 0.68], ["O", 0.3137, 0.9401, 0.7029], ["O", 0.3206, 0.2872, 0.8587], ["O", 0.8597, 0.1969, 0.7167], ["Y", 0.4825, 0.3058, 0.6833], ["O", 0.1934, 0.8588, 0.7599], ["Y", 0.3304, 0.3438, 0.7512], ["O", 0.3665, 0.552, 0.9119], ["Ti", 0.666, 0.1383, 0.7344], ["O", 0.9902, 0.4938, 0.9641], ["O", 0.7819, 0.5707, 0.7192], ["Ti", 0.9595, 0.5637, 0.8072], ["O", 0.0015, 0.0067, 0.963], ["O", 0.493, 0.0682, 0.7589], ["O", 0.5905, 0.2288, 0.8344], ["Y", 0.1226, 0.3716, 0.8201], ["O", 0.2814, 0.0194, 0.8314], ["O", 0.9577, 0.7313, 0.9077], ["O", 0.5212, 0.5377, 0.7272], ["O", 0.1398, 0.2543, 0.9073], ["O", 0.2737, 0.1185, 0.7754], ["O", 0.0446, 0.891, 0.7103], ["O", 0.8994, 0.3634, 0.8267], ["O", 0.8267, 0.2119, 0.8945], ["O", 0.6589, 0.8196, 0.9602], ["Y", 0.1961, 0.5063, 0.6879], ["O", 0.8123, 0.9266, 0.8915], ["O", 0.3414, 0.6933, 0.6553], ["O", 0.6804, 0.8379, 0.6557], ["O", 0.3193, 0.1474, 0.654], ["O", 0.4945, 0.9917, 0.653], ["Y", 0.3463, 0.3444, 0.9341], ["O", 0.0043, 0.1544, 0.8497], ["O", 0.9997, 0.9224, 0.8022], ["O", 0.0661, 0.4943, 0.781], ["O", 0.174, 0.3418, 0.6559], ["Y", 0.8664, 0.8517, 0.9327], ["O", 0.0182, 0.5021, 0.6547], ["Ti", 0.9943, 0.347, 0.751], ["Y", 0.412, 0.2642, 0.8154], ["O", 0.7678, 0.8586, 0.7193], ["O", 0.1791, 0.3434, 0.9641], ["O", 0.2542, 0.8139, 0.879], ["Ti", 0.3273, 0.0354, 0.7418], ["O", 0.7958, 0.4316, 0.9138], ["O", 0.1144, 0.7424, 0.8158], ["Ti", 0.4684, 0.7047, 0.9387], ["O", 0.6197, 0.2402, 0.7092], ["Ti", 0.9324, 0.5861, 0.9332], ["Y", 0.0187, 0.3372, 0.932], ["Y", 0.4555, 0.0098, 0.8591], ["O", 0.0147, 0.0052, 0.6564], ["O", 0.5514, 0.3943, 0.7754], ["O", 0.3112, 0.1744, 0.7165], ["O", 0.8304, 0.186, 0.6539], ["Y", 0.5518, 0.7789, 0.7418], ["O", 0.1515, 0.8154, 0.9622], ["O", 0.968, 0.202, 0.7801], ["O", 0.6534, 0.3382, 0.9644], ["O", 0.8748, 0.5842, 0.844], ["O", 0.8409, 0.6601, 0.962], ["O", 0.4904, 0.1218, 0.9003], ["Y", 0.7752, 0.3735, 0.865], ["O", 0.6899, 0.7208, 0.7724], ["O", 0.5105, 0.5002, 0.6567], ["O", 0.2994, 0.3785, 0.7974], ["Ti", 0.1543, 0.1617, 0.875], ["O", 0.6684, 0.0202, 0.8448], ["Y", 0.8334, 0.3623, 0.6843], ["Y", 0.0574, 0.8003, 0.8622], ["Ti", 0.6805, 0.5577, 0.757], ["O", 0.3283, 0.1588, 0.9605], ["O", 0.3593, 0.7049, 0.7128], ["Ti", 0.1666, 0.9303, 0.7975], ["O", 0.0136, 0.4949, 0.7168], ["O", 0.4925, 0.5215, 0.9627], ["O", 0.2234, 0.5489, 0.8547], ["O", 0.5916, 0.9605, 0.7078], ["O", 0.1603, 0.8438, 0.6539], ["O", 0.6617, 0.3384, 0.653], ["Ti", 0.4208, 0.8644, 0.6854], ["Y", 0.2998, 0.9511, 0.928], ["O", 0.49, 0.0046, 0.9618], ["Y", 0.6597, 0.1889, 0.9349], ["Y", 0.0124, 0.6838, 0.733], ["O", 0.874, 0.6023, 0.7757]]}, "structure_after_r2scan": {"lattice_angstrom": [[9.228, 5.328, 0.0], [-9.228, 5.328, 0.0], [0.0, 0.0, 44.375]], "sites_fractional": [["Si", 0.0054, 0.5009, 0.6179], ["Si", 0.1655, 0.8327, 0.6164], ["Si", 0.0036, 0.001, 0.6181], ["Si", 0.1685, 0.3344, 0.6195], ["Si", 0.337, 0.673, 0.6182], ["Si", 0.3304, 0.1619, 0.6168], ["Si", 0.5012, 0.5002, 0.6193], ["Si", 0.669, 0.8329, 0.6184], ["Si", 0.5012, 1.0, 0.6166], ["Si", 0.6672, 0.3349, 0.6166], ["Si", 0.8363, 0.6657, 0.6182], ["Si", 0.8342, 0.172, 0.6171], ["C", 0.1689, 0.6683, 0.6035], ["C", 0.3335, 0.9986, 0.6029], ["C", 0.1674, 0.1676, 0.6039], ["C", 0.3356, 0.5029, 0.6052], ["C", 0.504, 0.8346, 0.6034], ["C", 0.4978, 0.3324, 0.6041], ["C", 0.6678, 0.6658, 0.6043], ["C", 0.8356, 0.0021, 0.6049], ["C", 0.6665, 0.1678, 0.603], ["C", 0.8367, 0.5001, 0.6036], ["C", 0.0, 0.8341, 0.6033], ["C", 0.0031, 0.3343, 0.6034], ["Si", 0.1669, 0.6667, 0.5609], ["Si", 0.3332, 0.9996, 0.5605], ["Si", 0.1664, 0.1669, 0.5611], ["Si", 0.3338, 0.5006, 0.5617], ["Si", 0.5007, 0.833, 0.5609], ["Si", 0.4992, 0.3332, 0.5611], ["Si", 0.6664, 0.6662, 0.5614], ["Si", 0.8339, 0.0003, 0.5614], ["Si", 0.6666, 0.1669, 0.5606], ["Si", 0.8342, 0.5, 0.561], ["Si", 0.9997, 0.8334, 0.5608], ["Si", 0.0007, 0.3335, 0.5611], ["C", 0.1667, 0.5, 0.5468], ["C", 0.3333, 0.8333, 0.5468], ["C", 0.1667, 1.0, 0.5468], ["C", 0.3333, 0.3333, 0.5468], ["C", 0.5, 0.6667, 0.5468], ["C", 0.5, 0.1667, 0.5468], ["C", 0.6667, 0.5, 0.5468], ["C", 0.8333, 0.8333, 0.5468], ["C", 0.6667, 1.0, 0.5468], ["C", 0.8333, 0.3333, 0.5468], ["C", 0.0, 0.6667, 0.5468], ["C", 0.0, 0.1667, 0.5468], ["Si", 0.1667, 0.5, 0.5041], ["Si", 0.3333, 0.8333, 0.5041], ["Si", 0.1667, 1.0, 0.5041], ["Si", 0.3333, 0.3333, 0.5041], ["Si", 0.5, 0.6667, 0.5041], ["Si", 0.5, 0.1667, 0.5041], ["Si", 0.6667, 0.5, 0.5041], ["Si", 0.8333, 0.8333, 0.5041], ["Si", 0.6667, 1.0, 0.5041], ["Si", 0.8333, 0.3333, 0.5041], ["Si", 0.0, 0.6667, 0.5041], ["Si", 0.0, 0.1667, 0.5041], ["C", 0.1667, 0.6667, 0.4899], ["C", 0.3333, 0.0, 0.4899], ["C", 0.1667, 0.1667, 0.4899], ["C", 0.3333, 0.5, 0.4899], ["C", 0.5, 0.8333, 0.4899], ["C", 0.5, 0.3333, 0.4899], ["C", 0.6667, 0.6667, 0.4899], ["C", 0.8333, 0.0, 0.4899], ["C", 0.6667, 0.1667, 0.4899], ["C", 0.8333, 0.5, 0.4899], ["C", 0.0, 0.8333, 0.4899], ["C", 0.0, 0.3333, 0.4899], ["Si", 0.1667, 0.6667, 0.4473], ["Si", 0.3333, 0.0, 0.4473], ["Si", 0.1667, 0.1667, 0.4473], ["Si", 0.3333, 0.5, 0.4473], ["Si", 0.5, 0.8333, 0.4473], ["Si", 0.5, 0.3333, 0.4473], ["Si", 0.6667, 0.6667, 0.4473], ["Si", 0.8333, 0.0, 0.4473], ["Si", 0.6667, 0.1667, 0.4473], ["Si", 0.8333, 0.5, 0.4473], ["Si", 0.0, 0.8333, 0.4473], ["Si", 0.0, 0.3333, 0.4473], ["C", 1.0, 0.5, 0.4333], ["C", 0.1667, 0.8333, 0.4333], ["C", 0.0, 0.0, 0.4333], ["C", 0.1667, 0.3333, 0.4333], ["C", 0.3333, 0.6667, 0.4333], ["C", 0.3333, 0.1667, 0.4333], ["C", 0.5, 0.5, 0.4333], ["C", 0.6667, 0.8333, 0.4333], ["C", 0.5, 1.0, 0.4333], ["C", 0.6667, 0.3333, 0.4333], ["C", 0.8333, 0.6667, 0.4333], ["C", 0.8333, 0.1667, 0.4333], ["Si", 1.0, 0.5, 0.3906], ["Si", 0.1667, 0.8333, 0.3906], ["Si", 0.0, 0.0, 0.3906], ["Si", 0.1667, 0.3333, 0.3906], ["Si", 0.3333, 0.6667, 0.3906], ["Si", 0.3333, 0.1667, 0.3906], ["Si", 0.5, 0.5, 0.3906], ["Si", 0.6667, 0.8333, 0.3906], ["Si", 0.5, 1.0, 0.3906], ["Si", 0.6667, 0.3333, 0.3906], ["Si", 0.8333, 0.6667, 0.3906], ["Si", 0.8333, 0.1667, 0.3906], ["C", 0.1667, 0.6667, 0.3764], ["C", 0.3333, 0.0, 0.3764], ["C", 0.1667, 0.1667, 0.3764], ["C", 0.3333, 0.5, 0.3764], ["C", 0.5, 0.8333, 0.3764], ["C", 0.5, 0.3333, 0.3764], ["C", 0.6667, 0.6667, 0.3764], ["C", 0.8333, 0.0, 0.3764], ["C", 0.6667, 0.1667, 0.3764], ["C", 0.8333, 0.5, 0.3764], ["C", 0.0, 0.8333, 0.3764], ["C", 0.0, 0.3333, 0.3764], ["H", 0.1667, 0.6667, 0.3523], ["H", 0.3333, 0.0, 0.3523], ["H", 0.1667, 0.1667, 0.3523], ["H", 0.3333, 0.5, 0.3523], ["H", 0.5, 0.8333, 0.3523], ["H", 0.5, 0.3333, 0.3523], ["H", 0.6667, 0.6667, 0.3523], ["H", 0.8333, 0.0, 0.3523], ["H", 0.6667, 0.1667, 0.3523], ["H", 0.8333, 0.5, 0.3523], ["H", 0.0, 0.8333, 0.3523], ["H", 0.0, 0.3333, 0.3523], ["Si", 0.9969, 0.4971, 0.0011], ["Si", 0.1613, 0.8283, 0.9992], ["Si", 0.0004, 0.0009, 0.9995], ["Si", 0.1688, 0.3338, 0.0011], ["Si", 0.33, 0.6662, 0.0019], ["Si", 0.3306, 0.1622, 0.9984], ["Si", 0.499, 0.5032, 0.9995], ["Si", 0.6656, 0.8312, 0.9987], ["Si", 0.4962, 0.9988, 0.999], ["Si", 0.6619, 0.333, 0.0002], ["Si", 0.8335, 0.6629, 0.9998], ["Si", 0.8326, 0.1671, 0.9992], ["C", 0.1632, 0.6645, 0.0145], ["C", 0.3298, 0.9967, 0.0133], ["C", 0.167, 0.1658, 0.0139], ["C", 0.3333, 0.5013, 0.0149], ["C", 0.5004, 0.8337, 0.0135], ["C", 0.495, 0.333, 0.0133], ["C", 0.6677, 0.6666, 0.0132], ["C", 0.8311, 0.9991, 0.0129], ["C", 0.6646, 0.1654, 0.0135], ["C", 0.8312, 0.4979, 0.0145], ["C", 0.9977, 0.832, 0.0137], ["C", 0.9997, 0.3316, 0.0141], ["Si", 0.1659, 0.6664, 0.0569], ["Si", 0.3325, 0.9995, 0.0562], ["Si", 0.167, 0.1662, 0.0565], ["Si", 0.3335, 0.5, 0.0571], ["Si", 0.5008, 0.834, 0.0564], ["Si", 0.4985, 0.3331, 0.0562], ["Si", 0.6671, 0.6667, 0.0563], ["Si", 0.8324, 0.9995, 0.0561], ["Si", 0.6662, 0.1661, 0.0563], ["Si", 0.8329, 0.4998, 0.0568], ["Si", 0.9996, 0.8331, 0.0564], ["Si", 0.9997, 0.3328, 0.0567], ["C", 0.1667, 0.5, 0.0708], ["C", 0.3333, 0.8333, 0.0708], ["C", 0.1667, 1.0, 0.0708], ["C", 0.3333, 0.3333, 0.0708], ["C", 0.5, 0.6667, 0.0708], ["C", 0.5, 0.1667, 0.0708], ["C", 0.6667, 0.5, 0.0708], ["C", 0.8333, 0.8333, 0.0708], ["C", 0.6667, 1.0, 0.0708], ["C", 0.8333, 0.3333, 0.0708], ["C", 0.0, 0.6667, 0.0708], ["C", 0.0, 0.1667, 0.0708], ["Si", 0.1667, 0.5, 0.1135], ["Si", 0.3333, 0.8333, 0.1135], ["Si", 0.1667, 1.0, 0.1135], ["Si", 0.3333, 0.3333, 0.1135], ["Si", 0.5, 0.6667, 0.1135], ["Si", 0.5, 0.1667, 0.1135], ["Si", 0.6667, 0.5, 0.1135], ["Si", 0.8333, 0.8333, 0.1135], ["Si", 0.6667, 1.0, 0.1135], ["Si", 0.8333, 0.3333, 0.1135], ["Si", 0.0, 0.6667, 0.1135], ["Si", 0.0, 0.1667, 0.1135], ["C", 0.1667, 0.6667, 0.1277], ["C", 0.3333, 0.0, 0.1277], ["C", 0.1667, 0.1667, 0.1277], ["C", 0.3333, 0.5, 0.1277], ["C", 0.5, 0.8333, 0.1277], ["C", 0.5, 0.3333, 0.1277], ["C", 0.6667, 0.6667, 0.1277], ["C", 0.8333, 0.0, 0.1277], ["C", 0.6667, 0.1667, 0.1277], ["C", 0.8333, 0.5, 0.1277], ["C", 0.0, 0.8333, 0.1277], ["C", 0.0, 0.3333, 0.1277], ["Si", 0.1667, 0.6667, 0.1702], ["Si", 0.3333, 0.0, 0.1702], ["Si", 0.1667, 0.1667, 0.1702], ["Si", 0.3333, 0.5, 0.1702], ["Si", 0.5, 0.8333, 0.1702], ["Si", 0.5, 0.3333, 0.1702], ["Si", 0.6667, 0.6667, 0.1702], ["Si", 0.8333, 0.0, 0.1702], ["Si", 0.6667, 0.1667, 0.1702], ["Si", 0.8333, 0.5, 0.1702], ["Si", 0.0, 0.8333, 0.1702], ["Si", 0.0, 0.3333, 0.1702], ["C", 1.0, 0.5, 0.1843], ["C", 0.1667, 0.8333, 0.1843], ["C", 0.0, 0.0, 0.1843], ["C", 0.1667, 0.3333, 0.1843], ["C", 0.3333, 0.6667, 0.1843], ["C", 0.3333, 0.1667, 0.1843], ["C", 0.5, 0.5, 0.1843], ["C", 0.6667, 0.8333, 0.1843], ["C", 0.5, 1.0, 0.1843], ["C", 0.6667, 0.3333, 0.1843], ["C", 0.8333, 0.6667, 0.1843], ["C", 0.8333, 0.1667, 0.1843], ["Si", 1.0, 0.5, 0.227], ["Si", 0.1667, 0.8333, 0.227], ["Si", 0.0, 0.0, 0.227], ["Si", 0.1667, 0.3333, 0.227], ["Si", 0.3333, 0.6667, 0.227], ["Si", 0.3333, 0.1667, 0.227], ["Si", 0.5, 0.5, 0.227], ["Si", 0.6667, 0.8333, 0.227], ["Si", 0.5, 1.0, 0.227], ["Si", 0.6667, 0.3333, 0.227], ["Si", 0.8333, 0.6667, 0.227], ["Si", 0.8333, 0.1667, 0.227], ["C", 0.1667, 0.6667, 0.2412], ["C", 0.3333, 0.0, 0.2412], ["C", 0.1667, 0.1667, 0.2412], ["C", 0.3333, 0.5, 0.2412], ["C", 0.5, 0.8333, 0.2412], ["C", 0.5, 0.3333, 0.2412], ["C", 0.6667, 0.6667, 0.2412], ["C", 0.8333, 0.0, 0.2412], ["C", 0.6667, 0.1667, 0.2412], ["C", 0.8333, 0.5, 0.2412], ["C", 0.0, 0.8333, 0.2412], ["C", 0.0, 0.3333, 0.2412], ["H", 0.1667, 0.6667, 0.2653], ["H", 0.3333, 0.0, 0.2653], ["H", 0.1667, 0.1667, 0.2653], ["H", 0.3333, 0.5, 0.2653], ["H", 0.5, 0.8333, 0.2653], ["H", 0.5, 0.3333, 0.2653], ["H", 0.6667, 0.6667, 0.2653], ["H", 0.8333, 0.0, 0.2653], ["H", 0.6667, 0.1667, 0.2653], ["H", 0.8333, 0.5, 0.2653], ["H", 0.0, 0.8333, 0.2653], ["H", 0.0, 0.3333, 0.2653], ["Y", 0.6948, 0.6642, 0.6858], ["O", 0.6875, 0.981, 0.768], ["Y", 0.8772, 0.9542, 0.7651], ["O", 0.4528, 0.8046, 0.9098], ["O", 0.0856, 0.5485, 0.9094], ["O", 0.1639, 0.366, 0.7312], ["Ti", 0.2623, 0.6303, 0.8899], ["O", 0.3319, 0.6734, 0.9647], ["O", 0.8402, 0.6635, 0.6545], ["O", 0.15, 0.9954, 0.8929], ["Y", 0.8369, 0.0224, 0.6832], ["Y", 0.7232, 0.1561, 0.8016], ["O", 0.7881, 0.2851, 0.7608], ["O", 0.8377, 0.178, 0.9619], ["Ti", 0.8305, 0.0678, 0.8699], ["Ti", 0.1608, 0.9712, 0.679], ["O", 0.3153, 0.9383, 0.7028], ["O", 0.3366, 0.2771, 0.8633], ["O", 0.8629, 0.192, 0.7166], ["Y", 0.4821, 0.2998, 0.6833], ["O", 0.1947, 0.8536, 0.7598], ["Y", 0.3325, 0.3392, 0.7528], ["O", 0.3557, 0.5391, 0.9128], ["Ti", 0.6695, 0.1333, 0.7341], ["O", 0.9901, 0.4905, 0.9639], ["O", 0.7811, 0.5655, 0.7192], ["Ti", 0.9599, 0.5563, 0.8069], ["O", 0.0008, 0.0035, 0.963], ["O", 0.4978, 0.0643, 0.7594], ["O", 0.589, 0.2159, 0.8343], ["Y", 0.1185, 0.3649, 0.8201], ["O", 0.2777, 0.0077, 0.8327], ["O", 0.9526, 0.7225, 0.9074], ["O", 0.5216, 0.5337, 0.7281], ["O", 0.138, 0.2434, 0.9079], ["O", 0.2798, 0.1118, 0.7766], ["O", 0.0476, 0.8908, 0.711], ["O", 0.8956, 0.3516, 0.8264], ["O", 0.8311, 0.2084, 0.8945], ["O", 0.6594, 0.8169, 0.9603], ["Y", 0.198, 0.504, 0.6875], ["O", 0.8174, 0.9257, 0.8917], ["O", 0.3402, 0.6914, 0.6554], ["O", 0.6774, 0.8334, 0.6558], ["O", 0.317, 0.1429, 0.6545], ["O", 0.4945, 0.9912, 0.6532], ["Y", 0.3459, 0.3392, 0.9342], ["O", 0.013, 0.1517, 0.8498], ["O", 0.0004, 0.9148, 0.8005], ["O", 0.0681, 0.4865, 0.7816], ["O", 0.1724, 0.3379, 0.656], ["Y", 0.8683, 0.8482, 0.933], ["O", 0.018, 0.4994, 0.6548], ["Ti", 0.9973, 0.341, 0.7507], ["Y", 0.4107, 0.2546, 0.8174], ["O", 0.7691, 0.854, 0.7187], ["O", 0.1804, 0.3407, 0.9642], ["O", 0.2562, 0.8084, 0.8806], ["Ti", 0.3316, 0.0316, 0.7422], ["O", 0.7921, 0.4242, 0.9134], ["O", 0.1155, 0.734, 0.8157], ["Ti", 0.4694, 0.6966, 0.939], ["O", 0.6214, 0.2353, 0.7095], ["Ti", 0.928, 0.5784, 0.9331], ["Y", 0.0215, 0.3335, 0.9324], ["Y", 0.458, 0.9974, 0.8603], ["O", 0.0139, 0.0009, 0.6562], ["O", 0.5517, 0.3931, 0.777], ["O", 0.3185, 0.1756, 0.7186], ["O", 0.8296, 0.1825, 0.654], ["Y", 0.5541, 0.7743, 0.7416], ["O", 0.1515, 0.815, 0.9625], ["O", 0.9738, 0.1962, 0.7789], ["O", 0.6536, 0.3337, 0.9641], ["O", 0.8776, 0.575, 0.8441], ["O", 0.8403, 0.6563, 0.962], ["O", 0.4923, 0.1127, 0.9005], ["Y", 0.7737, 0.3635, 0.8649], ["O", 0.6946, 0.7178, 0.7719], ["O", 0.5085, 0.4951, 0.657], ["O", 0.2957, 0.3634, 0.7997], ["Ti", 0.1595, 0.1553, 0.8759], ["O", 0.6752, 0.0159, 0.8448], ["Y", 0.8351, 0.3582, 0.6839], ["Y", 0.0608, 0.7914, 0.8628], ["Ti", 0.68, 0.5524, 0.757], ["O", 0.3276, 0.1552, 0.9607], ["O", 0.3621, 0.7029, 0.7127], ["Ti", 0.1675, 0.923, 0.7975], ["O", 0.0148, 0.4908, 0.717], ["O", 0.4919, 0.5195, 0.9624], ["O", 0.224, 0.5421, 0.8549], ["O", 0.5939, 0.9572, 0.7076], ["O", 0.158, 0.8378, 0.6538], ["O", 0.663, 0.3373, 0.6535], ["Ti", 0.4221, 0.8625, 0.6852], ["Y", 0.2978, 0.953, 0.9292], ["O", 0.4898, 0.0015, 0.9618], ["Y", 0.6614, 0.1839, 0.9351], ["Y", 0.0109, 0.679, 0.7328], ["O", 0.8747, 0.5954, 0.7756]]}, "definitions": "The barrier for holes is the channel's valence edge less the insulator's, and that for electrons is the insulator's conduction edge less the channel's. By our own rule, the glass's valence edge passes over one filled level for every 20 anions, which in oxides usually puts it 0.2 to 0.7 eV under the highest, and with nitrogen can put it further. Its conduction edge passes over up to as many empty levels that are spread over fewer than ten atoms.", "run_times": ["r²SCAN and HSE06 on the channel's crystal (8 atoms): 8 s on 16 vCPUs (Intel Xeon).", "melt, quench and vibrations of the glass with PET-MAD, 6 runs (100 atoms): 2,021 to 2,573 s each on 4 vCPUs (AMD EPYC).", "r²SCAN relaxation of the glass in the DFT code, 6 runs (100 atoms): 117 to 569 s each on 16 vCPUs (AMD EPYC, Intel Xeon).", "levels of the glass in the DFT code, once with HSE06 and twice with dielectric-dependent PBE0, 6 runs (100 atoms): 233 to 410 s each on 16 vCPUs (AMD EPYC, Intel Xeon).", "melt and quench of the insulator on the channel with PET-MAD, 10 runs (269 atoms): 490 to 1,411 s each on 16 vCPUs (AMD EPYC, Intel Xeon).", "r²SCAN relaxation of the stack in the DFT code, 10 runs (365 atoms): 255 to 1,136 s each on 16 vCPUs (Intel Xeon)."]}